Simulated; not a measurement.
{"material": "amorphous In₆₄Zn₂₁Ga₉Sn₆ oxide", "nominal_atomic_percent": {"Ga": 3.71, "In": 26.39, "O": 58.76, "Sn": 2.47, "Zn": 8.66}, "how_its_cells_were_made": "The learned potential PET-MAD-S 1.6 cooled 6 melts of about 100 atoms (starting temperature 3000 to 3400 K) at 65 to 200 K/ps, with its pressure corrected to DFT's, to 45% of their starting temperature, and then to 300 K in a few ps. VASP, in r²SCAN+rVV10 without spin, then relaxed each glass's atoms and volume at 0 K. Springs kept the hot anions from pairing. So fast a quench leaves more disorder than a real glass has, and the composition may really crystallise or unmix.", "cell": "Number 5 of 6. One cell's values scatter about the glass's.", "atoms_in_the_cell": {"Ga": 4, "In": 26, "O": 58, "Sn": 2, "Zn": 9}, "structure": {"method": "A learned potential's quench, last relaxed in r²SCAN+rVV10 by our DFT code.", "cubic_cell_side_angstrom": 10.877, "positions_angstrom": {"Ga": [[2.1, 7.76, 10.76], [2.75, 5.55, 5.02], [10.77, 7.13, 9.07], [6.9, 8.54, 2.24]], "In": [[6.29, 2.95, 0.23], [3.42, 10.64, 7.84], [8.32, 6.16, 10.87], [7.58, 4.01, 5.79], [5.79, 5.12, 8.9], [8.02, 8.67, 8.53], [0.48, 1.0, 1.88], [10.45, 6.04, 5.82], [4.44, 2.93, 6.23], [9.21, 3.63, 2.58], [5.77, 5.16, 3.51], [0.37, 4.46, 0.08], [2.4, 5.08, 8.28], [8.96, 10.55, 3.62], [2.94, 0.0, 4.74], [3.82, 10.77, 1.51], [9.89, 8.88, 1.01], [4.1, 7.91, 3.54], [3.14, 2.29, 9.85], [0.05, 2.43, 4.82], [9.52, 1.27, 10.12], [2.88, 2.95, 2.77], [6.69, 9.84, 5.55], [4.86, 7.61, 6.77], [5.04, 8.4, 10.23], [0.15, 9.56, 7.04]], "O": [[1.45, 6.17, 9.8], [5.88, 3.25, 4.63], [1.87, 0.78, 8.85], [7.0, 0.42, 4.04], [7.1, 0.48, 7.01], [6.9, 8.2, 6.87], [4.71, 9.1, 5.19], [9.6, 2.38, 8.38], [6.13, 3.81, 7.29], [4.53, 6.22, 5.07], [9.85, 5.27, 1.48], [10.5, 7.14, 4.04], [3.0, 3.17, 7.67], [2.83, 9.54, 3.08], [0.28, 1.28, 6.5], [4.56, 0.91, 9.29], [5.48, 9.35, 1.34], [10.72, 4.36, 4.11], [3.75, 6.94, 0.22], [4.55, 3.91, 10.27], [6.66, 9.73, 9.69], [7.47, 1.44, 10.18], [4.14, 0.87, 6.2], [1.1, 8.6, 9.21], [8.29, 7.41, 1.66], [10.21, 7.62, 7.33], [1.37, 3.47, 9.46], [9.9, 5.47, 9.56], [3.01, 3.77, 4.74], [8.85, 2.43, 5.54], [2.99, 9.52, 0.04], [1.56, 5.72, 6.43], [10.78, 9.9, 2.77], [9.51, 10.43, 8.37], [8.94, 5.11, 6.86], [7.83, 5.2, 4.0], [7.25, 3.12, 2.13], [6.62, 6.94, 9.68], [8.19, 10.04, 1.63], [7.46, 4.36, 10.05], [1.57, 1.47, 3.7], [10.31, 2.6, 0.72], [9.38, 10.25, 5.67], [4.14, 1.19, 3.35], [5.69, 7.03, 2.59], [4.23, 8.83, 8.33], [4.21, 6.02, 7.94], [9.33, 7.97, 10.04], [4.65, 4.04, 2.16], [7.65, 8.69, 3.96], [2.49, 1.55, 1.01], [5.57, 1.23, 1.23], [10.7, 10.74, 0.2], [9.76, 1.65, 3.17], [1.89, 4.54, 1.62], [2.29, 6.73, 3.64], [2.04, 9.78, 6.31], [0.8, 7.68, 1.25]], "Sn": [[9.05, 0.99, 6.91], [6.03, 1.85, 3.16]], "Zn": [[8.62, 6.96, 3.62], [3.69, 5.17, 0.86], [6.86, 10.77, 0.47], [0.61, 5.81, 2.71], [1.09, 8.41, 3.17], [8.92, 4.17, 8.55], [1.4, 10.31, 10.07], [6.33, 0.61, 8.73], [1.01, 2.29, 7.93]]}}, "density": {"method": "The volume that VASP's r²SCAN+rVV10 gave after the learned potential's quench.", "known_error": "It was 4% from the measured density (root mean square) in 45 oxide glasses and dense films.", "g_per_cm3": 6.48}, "thermal_conductivity": {"method": "Calculated by the harmonic theory of Allen and Feldman, in r²SCAN+rVV10 without spin, by our plane-wave PAW DFT code. That relaxed the cell's atoms again at its volume, to 0.003 eV/Å, and found its force constants by perturbation theory, at 500 eV and Γ. They were interpolated to 4×4×4 wavevectors, with the long-ranged forces of the Born charges. A mode's diffusivity sums its couplings to the others by the heat flux, and we gave that sum's delta function a Gaussian's standard deviation of 0.99 meV, which is four spacings of the lower half of the modes. The modes have Bose–Einstein statistics, and the structure is frozen at every temperature. Anharmonicity, the long free paths of sound waves, any electrons' heat and a film's interfaces are left out.", "known_error": "It usually reads low, and it failed its check on films. For about 55 bulk oxide glasses at room temperature, it gave a median 0.8 of the measured value, and 0.65 to 1.1 for eight in ten. About a quarter of those were measured as diffusivities, which we multiplied by our own heat capacities. For 19 oxide and nitride films the median was 0.8 too, but that range was 0.5 to 1.6, and it predicted the changes between one laboratory's films no better than assuming none. In–Zn and In–Ga–Zn oxides read 0.45 to 0.75, and no oxide of Hf or Zr could be checked. Other temperatures are nearly unchecked, and the cold values can be much lower still, as Si₃N₄'s was at 100 K.", "at_300_k_w_per_m_k": 0.786, "along_x_y_and_z_at_300_k_w_per_m_k": [0.793, 0.792, 0.773], "by_temperature_w_per_m_k": {"100 K": 0.444, "150 K": 0.583, "200 K": 0.678, "250 K": 0.742, "300 K": 0.786, "400 K": 0.838, "500 K": 0.866, "600 K": 0.883}}, "dielectric_response": {"method": "Perturbation theory in r²SCAN+rVV10 by our DFT code, on a shifted 2×2×2 mesh, with the ions' part from the harmonic modes at Γ. One soft mode can dominate that part in a cell.", "known_error": "These weren't themselves checked against measurements. In 356 oxide cells both constants were a median 2% above those of a method in VASP, whose static constant erred by about 25% against measured oxides. That one was 1.6 to 1.8 times too high for five of nine films with much La or Zr, and only 0.4 to 0.6 of the four highest measured constants, those of Nb₂O₅, SrTa₂O₆, LaLuO₃ and a bismuth borate.", "electronic_dielectric_constant": 4.38, "static_dielectric_constant": 15.2, "mean_born_charges_e": {"Ga": 2.92, "In": 3.24, "O": -2.12, "Sn": 3.86, "Zn": 2.15}}, "notes_on_the_results": {"remarks": ["1 of the 6 melts showed Bragg peaks at first, and ended amorphous only when cooled again, faster."]}, "run_times": ["r²SCAN+rVV10 relaxation, perturbation theory with a field and Allen–Feldman sums in our DFT code (99 atoms): 703 s on 16 vCPUs (AMD EPYC)."]}